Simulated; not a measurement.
{"formula": "SrMnPuO6", "space_group": "P-31c", "property": "magnetic ground state among collinear orders", "method": {"name": "r²SCAN+U (U = 1.7 eV on Mn and 1 eV on Pu)", "program": "dft", "known_error": "On oxides and halides with a U in our tests, it told rightly whether a magnet has a net moment or is an antiferromagnet in 158 of 184, missed measured ordered moments by 0.3 μB on average, and gave an order to 10 of 11 that really have none."}, "notes": ["The moments are spins alone, and a site's is that within a sphere whose radius is about 0.4 of its atom's shortest bond.", "The values with spin–orbit coupling rest on a further run, with no atom moved and the spins started along c. All the others leave it out. A small change in an actinide's spin doesn't show that the coupling matters little.", "The moments on plutonium are the spins alone, without the orbital moment, which opposes the spin and is usually as large or larger. The real moments on plutonium, and their order, may be quite different, or they may vanish.", "In our tests on oxides, the gap in r²SCAN with a U missed measured ones by 0.5 eV on average, and was about as often too wide as too narrow."], "caution": "Some of these results are doubtful; see the notes after them.", "values": {"magnetic_order": "ferromagnetic", "kind_of_order_is_decided_in_this_method": false, "net_moment_μB_per_formula_unit": 5.0, "magnetisation_T": 0.45, "site_moments_μB": {"Mn": 2.59, "Pu": 2.18, "O": [-0.07, -0.1, -0.13]}, "with_spin_orbit": {"sizes_of_spin_moments_μB": {"Mn": 2.59, "Pu": 2.0}, "net_spin_moment_μB_per_formula_unit": 4.89}, "without_it_on_the_same_k_points": {"sizes_of_spin_moments_μB": {"Mn": 2.59, "Pu": 2.18}, "net_spin_moment_μB_per_formula_unit": 5.0}, "list_of_orders": [{"order": "parallel spins", "energy_meV_per_magnetic_atom": 0}, {"order": "spins opposed in none of the Mn–Pu pairs at 3.05 Å, half at 5.34 Å and none at 6.12 Å", "energy_meV_per_magnetic_atom": 0.1}, {"order": "spins opposed in none of the Mn–Pu pairs at 3.05 Å, all at 5.34 Å and none at 6.12 Å", "energy_meV_per_magnetic_atom": 0.4}, {"order": "spins opposed in 1/3 of the Mn–Pu pairs at 3.05 Å, none at 5.34 Å and none at 6.12 Å", "energy_meV_per_magnetic_atom": 14.1}, {"order": "spins opposed in all of the Mn–Pu pairs at 3.05 Å, none at 5.34 Å and all at 6.12 Å", "energy_meV_per_magnetic_atom": 53}, {"order": "Mn opposed to Pu (spins opposed in all of the Mn–Pu pairs at 3.05 Å, all at 5.34 Å and all at 6.12 Å)", "energy_meV_per_magnetic_atom": 53}]}, "structure": {"cell": {"a": 5.278, "c": 10.68}, "sites": [["Sr", "2b", 0, 0, 0], ["Mn", "2c", "1/3", "2/3", 0.25], ["Pu", "2d", "2/3", "1/3", 0.25], ["O", "12i", 0.0217, 0.3816, 0.1495]], "relaxed_in": "r²SCAN+U (U = 1.7 eV on Mn and 1 eV on Pu)", "starting_structure": "a calculated one from the Alexandria database"}, "ground_state": {"method": "r²SCAN+U", "program": "dft", "energy_above_hull_meV_per_atom": 79}, "notes_on_the_results": {"notes": ["By their coarse meshes of k-points, the list's energies can be several meV off.", "The magnetic order is undecided, since the lowest states are too close to rank with confidence. One of them has opposed spins and no net moment, and the values are for another.", "This is the lowest state found from 24 collinear starts. The list's distances and energies, per Mn or Pu atom, are from rougher runs with fewer k-points, on the structure relaxed from parallel spins. With the full k-points, and relaxed only where that promised a gain, the best other state lies 0.2 meV per Mn or Pu atom higher. The list leaves out further states, from +14.2 up.", "An order of the f orbitals strains the crystal by up to 0.3% and shifts atoms by up to 0.04 Å, which is averaged out in the structure that is given. Before that averaging, Mn has 6 O (2 at 1.87, 2 at 1.91 and 2 at 1.95 Å); Pu has 6 O (2 at 2.02, 2 at 2.07 and 2 at 2.10 Å).", "The electrons with a U may settle in several states, and this is the lowest that a search found in this cell. The orbitals with a U have less symmetry than the starting structure, and the atoms were free to follow. A run that starts from free atoms' orbitals, with high parallel spins, ends instead in a metal. That lies 25 meV per atom above the lowest state that a search of the orbitals finds, with both on a starting guess that a learned potential had relaxed and DFT hadn't."]}}